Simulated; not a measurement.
{"series": "The ions of HfOFₙ, in the gas", "what_changes": "the number of F ligands, n", "about": "These values are gathered from the members' own records, and the series may have further members that aren't given here. A pair of members is compared in the methods that have both. The methods disagree on it if two put it in opposite orders, each by more than any stated margin, and it's otherwise too close to tell if one is within that margin. Signs are counted likewise. A percentage is null where the mean size is within the margin. Agreement between methods doesn't show that they're right.", "quantities": [{"quantity": "the vertical ionisation energy, in eV", "methods_and_checks": ["Single points in PySCF, in a triple-zeta basis with diffuse functions (quadruple zeta for CCSD(T)), on ωB97X-D3(BJ) structures, with a shared spin–orbit shift and, unless the value is vertical, zero-point energy. A member may never have been made. The check that follows covers only the members that are marked as within it. On 24 measured vertical ionisation energies of transition metals' compounds (d⁰ and d¹⁰ halides and oxides, metallocenes and two carbonyls), ωB97M-V is off by a mean of 0.22 eV (2.3%), which passes the limit of 5% that was set beforehand, as do its trends."], "members": [{"member": "HfO", "ωB97M-V": 8.03, "PBE0-D3(BJ)": 7.78, "r²SCAN-D4": 7.63, "B2GP-PLYP-D3(BJ)": 7.77, "CCSD(T)": 7.86}, {"member": "HfOF", "ωB97M-V": 7.87, "PBE0-D3(BJ)": 7.99, "r²SCAN-D4": 7.97, "B2GP-PLYP-D3(BJ)": 7.86, "CCSD(T)": 7.8}, {"member": "HfOF2", "ωB97M-V": 10.98, "PBE0-D3(BJ)": 10.9, "r²SCAN-D4": 10.86, "B2GP-PLYP-D3(BJ)": 11.22, "CCSD(T)": 11.22}], "agreement": {"margin": 0.05, "all methods": {"on_each_member's_sign": {"agree": 3, "disagree": 0}, "on_each_pair's_order": {"agree": 2, "disagree": 1}}, "PBE0-D3(BJ) against ωB97M-V": {"on_each_member's_sign": {"agree": 3, "disagree": 0}, "on_each_pair's_order": {"agree": 2, "disagree": 1}, "mean_difference": -0.07, "mean_absolute_difference_as_percent_of_the_mean_size": 1.7, "mean_absolute_difference_in_changes_between_members_as_percent_of_their_mean_size": 11.9}, "r²SCAN-D4 against ωB97M-V": {"on_each_member's_sign": {"agree": 3, "disagree": 0}, "on_each_pair's_order": {"agree": 2, "disagree": 1}, "mean_difference": -0.14, "mean_absolute_difference_as_percent_of_the_mean_size": 2.3, "mean_absolute_difference_in_changes_between_members_as_percent_of_their_mean_size": 16.1}, "B2GP-PLYP-D3(BJ) against ωB97M-V": {"on_each_member's_sign": {"agree": 3, "disagree": 0}, "on_each_pair's_order": {"agree": 2, "disagree": 1}, "mean_difference": -0.01, "mean_absolute_difference_as_percent_of_the_mean_size": 1.9, "mean_absolute_difference_in_changes_between_members_as_percent_of_their_mean_size": 16.1}, "CCSD(T) against ωB97M-V": {"on_each_member's_sign": {"agree": 3, "disagree": 0}, "on_each_pair's_order": {"agree": 3, "disagree": 0}, "mean_difference": 0.0, "mean_absolute_difference_as_percent_of_the_mean_size": 1.8, "mean_absolute_difference_in_changes_between_members_as_percent_of_their_mean_size": 13.2}}}, {"quantity": "the adiabatic ionisation energy, in eV", "methods_and_checks": ["Single points in PySCF, in a triple-zeta basis with diffuse functions (quadruple zeta for CCSD(T)), on ωB97X-D3(BJ) structures, with a shared spin–orbit shift and, unless the value is vertical, zero-point energy. A member may never have been made. Each ion has the lowest form that any start reached. Other isomers weren't searched for, and may lie lower. The check that follows covers only the members that are marked as within it. On 23 measured adiabatic ionisation energies of transition metals' compounds (small oxides, carbonyls, Cp compounds and three monofluorides), ωB97M-V is off by a mean of 0.22 eV (2.9%), which passes the limit of 5% that was set beforehand, as do its trends."], "members": [{"member": "HfO", "note": "It's within the check.", "ωB97M-V": 7.98, "PBE0-D3(BJ)": 7.73, "r²SCAN-D4": 7.59, "B2GP-PLYP-D3(BJ)": 7.77, "CCSD(T)": 7.86}, {"member": "HfOF", "ωB97M-V": 7.75, "PBE0-D3(BJ)": 7.85, "r²SCAN-D4": 7.84, "B2GP-PLYP-D3(BJ)": 7.79, "CCSD(T)": 7.74}, {"member": "HfOF2", "ωB97M-V": 10.18, "PBE0-D3(BJ)": 10.12, "r²SCAN-D4": 10.11, "B2GP-PLYP-D3(BJ)": 10.38, "CCSD(T)": 10.37}], "agreement": {"margin": 0.05, "all methods": {"on_each_member's_sign": {"agree": 3, "disagree": 0}, "on_each_pair's_order": {"agree": 2, "disagree": 1}}, "PBE0-D3(BJ) against ωB97M-V": {"on_each_member's_sign": {"agree": 3, "disagree": 0}, "on_each_pair's_order": {"agree": 2, "disagree": 1}, "mean_difference": -0.07, "mean_absolute_difference_as_percent_of_the_mean_size": 1.6, "mean_absolute_difference_in_changes_between_members_as_percent_of_their_mean_size": 14.4}, "r²SCAN-D4 against ωB97M-V": {"on_each_member's_sign": {"agree": 3, "disagree": 0}, "on_each_pair's_order": {"agree": 2, "disagree": 1}, "mean_difference": -0.123, "mean_absolute_difference_as_percent_of_the_mean_size": 2.1, "mean_absolute_difference_in_changes_between_members_as_percent_of_their_mean_size": 19.8}, "B2GP-PLYP-D3(BJ) against ωB97M-V": {"on_each_member's_sign": {"agree": 3, "disagree": 0}, "on_each_pair's_order": {"agree": 2, "disagree": 0, "too_close_to_tell": 1}, "mean_difference": 0.01, "mean_absolute_difference_as_percent_of_the_mean_size": 1.7, "mean_absolute_difference_in_changes_between_members_as_percent_of_their_mean_size": 16.9}, "CCSD(T) against ωB97M-V": {"on_each_member's_sign": {"agree": 3, "disagree": 0}, "on_each_pair's_order": {"agree": 3, "disagree": 0}, "mean_difference": 0.02, "mean_absolute_difference_as_percent_of_the_mean_size": 1.2, "mean_absolute_difference_in_changes_between_members_as_percent_of_their_mean_size": 12.8}}}, {"quantity": "the adiabatic electron affinity, in eV", "methods_and_checks": ["Single points in PySCF, in a triple-zeta basis with diffuse functions (quadruple zeta for CCSD(T)), on ωB97X-D3(BJ) structures, with a shared spin–orbit shift and, unless the value is vertical, zero-point energy. A member may never have been made. Each ion has the lowest form that any start reached. Other isomers weren't searched for, and may lie lower. The check that follows covers only the members that are marked as within it. On 36 measured adiabatic electron affinities of transition metals' compounds (mostly oxides and carbonyls, with only two halides), ωB97M-V is off by a mean of 0.20 eV (9.8%), which passes the limit of 12% that was set beforehand, as do its trends."], "members": [{"member": "HfO", "note": "It's within the check. The spin–orbit shift, which is only rough for a transition metal's ions, is 0.19 eV for this value.", "ωB97M-V": 0.52, "PBE0-D3(BJ)": 0.7, "r²SCAN-D4": 0.99, "B2GP-PLYP-D3(BJ)": 0.46, "CCSD(T)": 0.58}, {"member": "HfOF", "ωB97M-V": 1.91, "PBE0-D3(BJ)": 1.72, "r²SCAN-D4": 1.58, "B2GP-PLYP-D3(BJ)": 1.82, "CCSD(T)": 2.03}, {"member": "HfOF2", "ωB97M-V": 1.86, "PBE0-D3(BJ)": 1.96, "r²SCAN-D4": 1.98, "B2GP-PLYP-D3(BJ)": 1.94, "CCSD(T)": 1.97}], "agreement": {"margin": 0.05, "all methods": {"on_each_member's_sign": {"agree": 3, "disagree": 0}, "on_each_pair's_order": {"agree": 2, "disagree": 1}}, "PBE0-D3(BJ) against ωB97M-V": {"on_each_member's_sign": {"agree": 3, "disagree": 0}, "on_each_pair's_order": {"agree": 2, "disagree": 0, "too_close_to_tell": 1}, "mean_difference": 0.03, "mean_absolute_difference_as_percent_of_the_mean_size": 11.0, "mean_absolute_difference_in_changes_between_members_as_percent_of_their_mean_size": 26.6}, "r²SCAN-D4 against ωB97M-V": {"on_each_member's_sign": {"agree": 3, "disagree": 0}, "on_each_pair's_order": {"agree": 2, "disagree": 0, "too_close_to_tell": 1}, "mean_difference": 0.0867, "mean_absolute_difference_as_percent_of_the_mean_size": 21.4, "mean_absolute_difference_in_changes_between_members_as_percent_of_their_mean_size": 57.6}, "B2GP-PLYP-D3(BJ) against ωB97M-V": {"on_each_member's_sign": {"agree": 3, "disagree": 0}, "on_each_pair's_order": {"agree": 2, "disagree": 0, "too_close_to_tell": 1}, "mean_difference": -0.0233, "mean_absolute_difference_as_percent_of_the_mean_size": 5.4, "mean_absolute_difference_in_changes_between_members_as_percent_of_their_mean_size": 12.2}, "CCSD(T) against ωB97M-V": {"on_each_member's_sign": {"agree": 3, "disagree": 0}, "on_each_pair's_order": {"agree": 2, "disagree": 0, "too_close_to_tell": 1}, "mean_difference": 0.0967, "mean_absolute_difference_as_percent_of_the_mean_size": 6.8, "mean_absolute_difference_in_changes_between_members_as_percent_of_their_mean_size": 4.3}}}, {"quantity": "the peak of the total cross section for ionisation by electrons, in Å²", "methods_and_checks": ["The binary-encounter-Bethe (BEB) model, on PySCF's Hartree–Fock orbitals with its threshold moved to DFT's ionisation energy, or on G₀W₀'s levels from ωB97X-D3(BJ). Both have core potentials beyond Ne. On 1 measured peak cross section of a transition metal's compound, BEB on Hartree–Fock's levels is off by 0.30 Å² (2.0%), but that is too few to judge."], "members": [{"member": "HfO", "BEB on Hartree–Fock's levels": 6.5, "BEB on G₀W₀'s levels": 7.23}, {"member": "HfOF", "BEB on Hartree–Fock's levels": 6.66, "BEB on G₀W₀'s levels": 7.72}, {"member": "HfOF2", "BEB on Hartree–Fock's levels": 7.32, "BEB on G₀W₀'s levels": 8.34}], "agreement": {"BEB on G₀W₀'s levels against BEB on Hartree–Fock's levels": {"on_each_member's_sign": {"agree": 3, "disagree": 0}, "on_each_pair's_order": {"agree": 3, "disagree": 0}, "mean_difference": 0.937, "mean_absolute_difference_as_percent_of_the_mean_size": 13.7, "mean_absolute_difference_in_changes_between_members_as_percent_of_their_mean_size": 40.2}}}, {"quantity": "the mean static electronic polarisability, in Å³", "methods_and_checks": ["ωB97M-V without its VV10 term, in PySCF, with all electrons in x2c-TZVPPall and diffuse functions. The polarisability is the electronic part alone, from the dipole in small static fields. The check that follows covers only the members that are marked as within it. On 16 measured polarisabilities (of hydrides, halides, three metallocenes and OsO4), ωB97M-V is off by a mean of 0.31 Å³ (3.6%), which passes the limit of 6% that was set beforehand, as do its trends."], "members": [{"member": "HfO", "ωB97M-V": 12.0}, {"member": "HfOF", "ωB97M-V": 10.4}, {"member": "HfOF2", "ωB97M-V": 5.36}]}]}